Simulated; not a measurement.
{"formula": "Rb3Sc2Cl9", "space_group": "R-3c", "property": "relaxed structure and formation energy", "method": {"name": "r²SCAN+rVV10", "program": "dft", "known_error": "On compounds with a large volume per atom in our tests, it missed measured formation enthalpies by 0.06 eV per atom and volumes by 1.7% on average. Its competing phases and elements may have used one too. Put on one zero, their energies agreed within 0.13 meV per atom in nine of ten, but about one magnetic run in fifty ended in another state."}, "notes": ["A learned potential took the relaxation's first steps, and DFT finished it. No distortion of lower symmetry was looked for, except any that an order of spins or orbitals brings, so the crystal may be unstable against one.", "The hull is built from a list of measured and predicted phases of these elements, in the same method. Most of those were relaxed by a learned potential and then loosely by DFT, which in a few left the potential's cell as it was.", "In our tests the cohesive energies of 22 transition metals missed by 0.4 eV per atom on average, and a compound carries its elements' errors in proportion.", "A label such as Cl1 counts that element's sites, in the structure's order.", "The formation energy is relative to bcc Rb, hcp Sc (ferromagnetic in r²SCAN+rVV10, unlike the real metal; the moments lower that metal by about 40 meV per Sc atom) and Cl₂ molecules.", "Our list of phases has no other structure of this formula, so none was compared.", "The gap of a halide in r²SCAN+rVV10 is typically 25 to 35% too narrow, by our tests."], "structure": {"cell": {"a": 12.278, "c": 17.531}, "sites": [["Rb", "18e", 0.3388, 0, 0.25], ["Sc", "12c", 0, 0, 0.1509], ["Cl", "18e", 0.8431, 0, 0.25], ["Cl", "36f", 0.005, 0.1746, 0.4131]], "relaxed_in": "r²SCAN+rVV10", "before_relaxation": {"source": "a calculated one from the Materials Cloud three-dimensional crystals database, as copied in the data set Massive Atomic Diversity", "space_group": "R-3c", "cell": {"a": 12.292, "c": 17.758}, "sites": [["Rb", "18e", 0.338, 0, 0.25], ["Sc", "12c", 0, 0, 0.1526], ["Cl", "18e", 0.8443, 0, 0.25], ["Cl", "36f", 0.0044, 0.1732, 0.4106]]}}, "values": {"formation_energy_eV_per_atom": -2.495, "energy_above_hull_meV_per_atom": 0, "cohesive_energy_eV_per_atom": 4.12, "band_gap_eV": 4.23, "gap_is_direct": true, "least_direct_gap_eV": 4.23, "density_g_per_cm3": 2.9, "volume_Å3_per_atom": 27.25, "magnetic_order": "none", "dimensions_of_bonding": 3, "is_polar": false, "nearest_neighbours_Å": {"Sc–Cl": 2.39, "Rb–Cl": 3.49}, "neighbours": {"Rb": "12 Cl at 3.49 to 3.62 Å [RbCl₁₂ anticuboctahedron]", "Sc": "6 Cl (3 at 2.39 and 3 at 2.59 Å) [ScCl₆ octahedron, angles 80 to 100°]", "Cl1": "2 Sc at 2.59 Å (84° apart) and 4 Rb (2 at 3.61 and 2 at 3.62 Å)", "Cl2": "1 Sc at 2.39 Å and 4 Rb at 3.49 to 3.56 Å"}, "shortest_distances_of_other_pairs_Å": {"Sc–Sc": 3.48}, "lowest_mixture_of_other_formulas": [{"formula": "Rb2ScCl5", "space_group": "Pnma", "share_of_atoms": 0.857, "formation_energy_eV_per_atom": -2.474, "structure_is_from": "Alexandria"}, {"formula": "ScCl3", "space_group": "R-3", "share_of_atoms": 0.143, "formation_energy_eV_per_atom": -2.51, "structure_is_from": "the Materials Project"}], "energy_above_that_mixture_meV_per_atom": -16}, "notes_on_the_results": {"notes": ["Through its 6 Cl, Sc shares a face with 1 Sc. That count leaves out Rb.", "The relaxed crystal is itself among the listed phases, one built by analogy with a form of Cs₃Sc₂Cl₉.", "No moments survive from a start with parallel spins.", "The band gap is direct, at Γ."]}, "run_times": {"relaxation_and_ground_state": ["The learned potential PET-MAD, first guess at the structure, which DFT may not use (28 atoms): 11 s on 4 vCPUs (AMD EPYC).", "r²SCAN+rVV10 single point, 2 runs (28 atoms): 12 s (54 k-points) and 13 s (3×3×3 k-mesh, spin-polarised) on 16 vCPUs (AMD EPYC).", "r²SCAN+rVV10 relaxation (28 atoms, 3×3×3 k-mesh, 6 steps): 13 s on 16 vCPUs (AMD EPYC).", "r²SCAN+rVV10 single point with band energies, 2 runs (28 atoms, 3×3×3 k-mesh): 12 s (bands at 18 k-points) and 15 s (bands at 24 k-points) on 16 vCPUs (AMD EPYC).", "Together these used 18 vCPU-minutes."]}}